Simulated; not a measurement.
{"formula": "Ba2Ca(BO3)2", "space_group": "C2/m", "property": "point defect", "of": {"defect": "K on Ba's site"}, "method": {"name": "r²SCAN supercell at one k-point, searched from several starting structures in PBEsol, relaxed in VASP, given its energies by single points in our DFT code, corrected for its size, and set against HSE06's band edges", "program": "VASP 6.6.1 for the supercells' structures, with our DFT code for their energies, our DFT code for the band edges and the permittivity, and pydefect 0.10.1 for the correction", "known_error": "Twenty-four acceptors' levels were 0.26 eV from measured ones on average, and mostly too deep, and localised holes were up to 0.8 eV too deep; formation energies were 0.5 eV off for Schottky and Frenkel pairs, nearly all in halides, and a like calculation of neutral oxygen vacancies was 0.8 eV off. All those tests but the oxygen vacancies' had VASP's energies for the supercells, and not our DFT code's. The cells weren't relaxed again in our DFT code, which would usually change the energies only slightly. A capture's relaxation and emission peak are more sensitive to that."}, "notes": ["Charges from +1 to −1 were calculated, in a supercell of 66 atoms whose images lie 9.7 Å apart. There, at one mean-value k-point, away from Γ, VASP relaxed eight defect structures with PBEsol, and then, with r²SCAN, the best at each charge that the defect held. A relaxation stops, often at its first step in the second functional, once it is predicted to gain under 4 meV more in the first or 8 meV in the second, and that gain is counted. One that runs out of steps may have up to 50 meV left. The size correction (after Kumagai and Oba) uses a static permittivity of 10.9 to 13.0 by axis.", "The remaining notes are on the crystal's structure and ground state.", "The gap in r²SCAN is typically 20 to 30% too narrow, by our tests."], "caution": "Some of these results are doubtful; see the notes after them.", "values": {"host_band_gap_eV": 5.9, "stable_charges": [0, -1], "further_charges_may_be_stable": true, "transition_levels": [{"charges": "0/-1", "above_valence_band_eV": 1.27, "below_conduction_band_eV": 4.63, "kind": "hole localised at the defect"}], "formation_energy_with_fermi_level_at_valence_band_top_eV": {"0": 0.96, "-1": 2.23}, "formation_energy_with_fermi_level_in_mid_gap_eV": -0.72, "growth_for_these_energies": {"favours_the_defect": "most", "chemical_potentials_from_elements_at_0_K_eV": {"K": -1.92, "Ba": -5.18}, "in_equilibrium_with": ["O₂ gas at 1000 K and 1 bar", "solid KBO₂ from the Materials Project", "solid KCaBO₃ from Alexandria"]}, "unpaired_electrons": {"0": 1, "-1": 0}, "capture_of_a_carrier": {"charge_before": 0, "captures": "electron", "zero_phonon_line_eV": 4.63, "relaxation_energy_eV": 1.09, "mean_phonon_energy_meV": 80, "huang_rhys_factor": 13.6, "classical_barrier_to_nonradiative_capture_eV": 2.88, "emission_peak_if_radiative_eV": 3.54, "emission_width_at_300_K_eV": 0.73}}, "structure": {"cell": {"a": 9.674, "b": 5.446, "c": 6.64, "beta": 119.52}, "sites": [["Ba", "4i", 0.2115, 0, 0.6843], ["Ca", "2a", 0, 0, 0], ["B", "4i", 0.4371, 0, 0.2449], ["O", "4i", 0.2771, 0, 0.1763], ["O", "8j", 0.0176, 0.2805, 0.2733]], "relaxed_in": "r²SCAN", "starting_structure": "a measured one from the Crystallography Open Database"}, "ground_state": {"method": "r²SCAN", "program": "our DFT code", "energy_above_hull_meV_per_atom": 0, "magnetic_order": "none"}, "notes_on_the_results": {"notes": ["Aligned by the mean electrostatic potential, HSE06's valence-band top lies 0.82 eV below r²SCAN's, and its conduction-band bottom 0.34 eV above r²SCAN's, whose gap is 4.73 eV with the supercell's settings. Unless it is said below, a deep level stays put while those edges move, so its depth changes by that edge's shift.", "The formation energies and levels are from single points in our DFT code with r²SCAN, at the same k-point, on the structures that VASP relaxed: the perfect cell's and the defect's at a charge of −1, and also as the trapped hole distorts it. The elements' energies are our DFT code's too, as the chemical potentials are. The structures, the spins, the orbitals that decide which states count and the relaxation that follows a capture are VASP's. So are r²SCAN's own gap and band edges above, and the energy by which the perfect crystal traps a carrier, which therefore compares only roughly with the energies here.", "At the level (0/−1) the hole is localised on a pair of O that were 2.40 Å apart. Its energy is taken from the orbital that it empties, in the distorted cell with that orbital filled, since r²SCAN would spread it out, and moves with the valence-band top from r²SCAN to HSE06. It isn't known whether the defect can turn positive, since no starting structure put a second hole into the first one's distortion.", "At a charge of −1, it has 9 O at 2.78 to 3.14 Å and 4 B at 3.19 to 3.25 Å, where Ba had 9 O at 2.77 to 3.01 Å and 4 B at 3.19 to 3.26 Å. At a charge of 0 the defect has the localised hole. It is shared by two O, which close from 2.40 to 2.26 Å and hold 60% and 25% of its orbital.", "At a charge of 0 the defect can capture an electron from the conduction-band bottom, which frees 4.63 eV. The atoms then move, by 3.1 amu^½ Å in mass-weighted distance, and give 1.09 eV to phonons, so the emission peaks at 3.54 eV. Of that relaxation, 0.42 eV is the correction for the cell's size, mostly for the ions' polarisation beyond it. The motion and its forces are only those within the cell. By the forces that set off that motion, the phonons' mean energy is 80 meV, and so the Huang–Rhys factor is 14. That makes the band 0.70 eV wide at half its height in the cold, and 0.73 eV at 300 K. The two states' parabolas cross 2.9 eV up, which is the classical barrier to capture without light. Any error in HSE06's gap passes into these energies. Stiff modes rule the phonons' mean energy, so the Huang–Rhys factor is a lower bound. In our tests in GaN, this method's emission peaks were 0.15 to 0.9 eV too low.", "By this method a hole also traps itself in the perfect crystal, by 0.69 eV, so no more than the rest of its depth binds it to the defect.", "O₂ is taken as no richer than at 1000 K and 1 bar, and all else is at 0 K. With the Fermi level less than 3.67 eV below the conduction-band bottom its energy is below zero, so it would form until it had pushed the Fermi level back.", "Only the nearest neighbours are listed, so longer bonds may be left out. HSE06 often makes so wide a gap too narrow, by a few tenths of an eV or, in the widest, by over 2 eV, so levels may lie further from one edge or both than is given, and one just inside the true gap may be missed. The edges' error also passes into the formation energies of charged states, and of those with a shallow or localised carrier."]}, "run_times": {"this_property": ["Our DFT code, r²SCAN single point, 4 runs: from 13 s (11 atoms, 60 k-points) to 34 s (66 atoms, 1 k-point) on 4 vCPUs, summing to 87 s.", "Our DFT code, HSE06 single point (11 atoms, 36 k-points): 19 s on 16 vCPUs (AMD EPYC).", "Our DFT code, r²SCAN single point with band energies, 2 runs (11 atoms, 135 k-points): 17 s (bands at 4 k-points) and 24 s (bands at 16 k-points) on 4 vCPUs.", "Our DFT code, r²SCAN DFPT Γ-point phonons, permittivity and Born charges with their ground state (11 atoms, 60 k-points, further k-points of its own for the field's response): 18 s on 16 vCPUs (AMD EPYC).", "pydefect, finite-size charge corrections, 17 runs: 2 to 5 s each on 4 vCPUs (AMD EPYC), summing to 52 s.", "Its runs, timed or not, include those on the perfect crystal, and any on an element, but not those behind its hull of competing phases."]}}